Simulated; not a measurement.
{"material": "Pnnm CrB₄(001) on P6₃/mmc WB₂(0001)", "family": "joints between two conductors", "design": {"substrate": "WB2", "film": "CrB4", "fit": 1}, "method": "One abrupt interface between two stoichiometric slabs in vacuum, at 0 K, with the film strained to the substrate. Indices are on the axes of each space group's standard setting. Each crystal was relaxed beforehand in r²SCAN+rVV10 in VASP. The learned potential PET-MAD ranked its faces and endings, and with D3 chose the arrangement, and but for magnetic metals and some other magnets set the film's thinning and inner displacements and each slab's far face, which DFT holds as they are. r²SCAN+rVV10 in our DFT code (PAW, 480 eV, dipole correction) relaxed up to 6 Å on each side of the interface, and the same atoms of each slab alone, for up to three pairs of endings. The values are those of the pair with the highest work of separation less the cost of its two cuts, which is the potential's less what the bare slabs gain in DFT.", "check_against_measurements": {"summary": "The works were compared with published values for 30 pairs. The 6 pairs of solid elements, whose values rest on estimated surface energies, were 0.27 J/m² off (root mean square), but the 24 of a metal on a carbide, nitride or boride, mostly measured as liquid drops and then raised by 28% (the median by which the solid metals' calculated surface energies exceed their liquids' measured surface tensions), were 1.3 J/m² too high on average, and their differences hardly beat predicting none (1.15 against 1.26 J/m²). The work functions of 41 faces, nearly all of elements, were 0.31 eV off, and 0.11 eV too low on average. Works between other compounds, and the distance, are unchecked. About a fifth of the library was added after this comparison: most of its magnets, ordered alloys and semimetals, every crystal of over 24 atoms, and those with Pr, Nd or a noble gas.", "properties": {"work of separation": {"bar": "missed, with an error in a change of 1.18 J/m², against a bar of 0.45 and 1.44 for predicting no change", "least_change_taken_as_resolved": "1.45 J/m²"}, "contact potential": {"bar": "missed, with an error in a change of 0.41 eV, against a bar of 0.30 and 0.82 for predicting no change", "least_change_taken_as_resolved": "0.45 eV"}}}, "warnings": ["Nothing tests how far the two crystals would react in time, or whether this interface could be grown. Other faces, endings or oxygen contents can give very different values."], "substrate": {"formula": "WB2", "space_group": "P6_3/mmc", "lattice_lengths_A": [3.006, 3.006, 13.93], "face": "(0001)", "cells_in_the_ending": 1, "outer_planes_before_relaxing": "W, B at 1.6 Å, B at 2.2 Å", "on_the_relaxed_bare_face": "each element's outermost atom lies at a depth of 0.0 Å for W and 1.5 Å for B", "bare_work_function_eV": 4.9}, "film": {"formula": "CrB4", "space_group": "Pnnm", "lattice_lengths_A": [4.706, 5.452, 2.845], "face": "(001)", "cells_in_the_ending": 1, "outer_planes_before_relaxing": "CrB₄, CrB₄ at 1.4 Å, CrB₄ at 2.8 Å", "on_the_relaxed_bare_face": "each element's outermost atom lies at a depth of 0.0 Å for B and 0.1 Å for Cr", "note": "The lattice lengths are the unstrained crystal's, and the bare levels the strained film's.", "bare_work_function_eV": 5.06}, "fit": "2 cells of CrB₄(001) on 6 of WB₂(0001), with [010] along [1-100], in 46.9 Å² and 142 atoms; the film is strained by −4.2% and −4.5% in the plane and +3.5% along its normal", "values": {"work_of_separation_J_per_m2": 5.91, "shortest_distance_across_A": 2.19, "contact_potential_eV": 0.15}, "standard_errors": {}, "definitions": {"work_of_separation_J_per_m2": "The energy to part the interface into two relaxed slabs, with the film still strained.", "shortest_distance_across_A": "The shortest distance between an atom of the substrate and one of the film.", "contact_potential_eV": "The film's work function less the substrate's, on the bare faces that join."}, "search": ["the learned potential PET-MAD, with D3's dispersion, relaxed 32 placings of 2 pairs of endings, and has a work of separation of 6.40 J/m² for this one", "WB₂ ends, before relaxing and in one cell of its face, in W, B at 1.6 Å, B at 2.2 Å", "CrB₄ ends, before relaxing and in one cell of its face, in CrB₄, CrB₄ at 1.4 Å, CrB₄ at 2.8 Å"], "other_endings": [], "bonding": "shortest distance across 2.19 Å (B–W, the film's atom first); contacts within 1.17 times their covalent radii and 0.7 Å of both atoms' shortest: B–W 40.5 per nm² at 2.19–2.72 Å, Cr–W 8.5 per nm² at 2.34–2.79 Å", "structure": {"cell_A": [[0.0, 5.206, 0.0], [-9.018, 0.0, 0.0], [0.0, 0.0, 36.0]], "symbols": "B B W B B W B B W B B W B B W B B W B B W B B W B B W B B W B B W B B W B B W B B W B B W B B W B B W B B W B B W B B W B B W B B W B B W B B W Cr B B B B Cr B B B B Cr B B B B Cr B B B B Cr B B B B Cr B B B B Cr B B B B Cr B B B B Cr B B B B Cr B B B B Cr B B B B Cr B B B B Cr B B B B Cr B B B B", "substrate_atoms": 72, "positions_from_the_learned_potential_A": [[-6.01, 5.2, 6.54], [-6.01, 1.73, 6.53], [-4.51, 0.87, 8.11], [-6.01, 1.73, 9.7], [-4.51, 0.86, 10.35], [-6.01, 1.74, 11.91], [-6.01, 0.0, 13.5], [-4.51, 0.87, 13.5], [-6.01, 1.73, 15.11], [-4.52, 0.84, 16.67], [-6.01, 1.7, 17.4], [-4.42, 0.79, 18.87], [-7.51, 2.6, 6.54], [-7.51, 4.34, 6.53], [-6.01, 3.47, 8.11], [-7.51, 4.34, 9.7], [-6.01, 3.47, 10.35], [-7.51, 4.34, 11.91], [-7.51, 2.6, 13.5], [-6.01, 3.47, 13.5], [-7.5, 4.34, 15.1], [-6.01, 3.44, 16.72], [-7.51, 4.32, 17.35], [-6.02, 3.35, 19.01], [-3.0, 5.2, 6.54], [-3.0, 1.73, 6.53], [-1.5, 0.87, 8.11], [-3.01, 1.73, 9.7], [-1.5, 0.86, 10.35], [-3.01, 1.74, 11.91], [-3.01, 0.0, 13.5], [-1.5, 0.87, 13.5], [-3.02, 1.73, 15.07], [-1.51, 0.9, 16.63], [-3.02, 1.73, 17.3], [-1.51, 1.0, 18.88], [-4.51, 2.6, 6.54], [-4.51, 4.34, 6.53], [-3.0, 3.47, 8.11], [-4.51, 4.34, 9.7], [-3.01, 3.47, 10.35], [-4.51, 4.34, 11.91], [-4.51, 2.6, 13.5], [-3.01, 3.47, 13.5], [-4.53, 4.33, 15.09], [-3.03, 3.48, 16.61], [-4.51, 4.3, 17.34], [-2.9, 3.47, 18.77], [-9.02, 5.2, 6.54], [-9.02, 1.73, 6.53], [-7.51, 0.87, 8.11], [-9.02, 1.73, 9.7], [-7.51, 0.86, 10.35], [-9.02, 1.74, 11.91], [0.0, 0.0, 13.5], [-7.51, 0.87, 13.5], [-9.01, 1.74, 15.08], [-7.51, 0.85, 16.67], [-9.01, 1.75, 17.3], [-7.62, 0.81, 18.9], [-1.5, 2.6, 6.54], [-1.5, 4.34, 6.53], [-9.01, 3.47, 8.11], [-1.5, 4.34, 9.7], [-9.02, 3.47, 10.35], [-1.5, 4.34, 11.91], [-1.5, 2.6, 13.5], [0.0, 3.47, 13.5], [-1.51, 4.36, 15.06], [-9.0, 3.49, 16.61], [-1.51, 4.41, 17.25], [-0.12, 3.51, 18.76], [-8.22, 3.79, 29.42], [-3.07, 1.83, 29.41], [-8.86, 0.56, 29.41], [-2.7, 0.25, 29.47], [-0.21, 2.13, 29.47], [-1.46, 1.19, 28.11], [-0.76, 3.11, 28.13], [-2.15, 4.47, 28.14], [-0.39, 4.75, 28.1], [-2.52, 2.84, 28.09], [-8.22, 3.79, 26.66], [-2.99, 1.86, 26.64], [-8.94, 0.52, 26.64], [-2.62, 0.23, 26.65], [-0.29, 2.15, 26.64], [-1.46, 1.19, 25.19], [-0.73, 3.11, 25.19], [-2.18, 4.47, 25.19], [-0.37, 4.75, 25.19], [-2.54, 2.83, 25.19], [-8.26, 3.79, 23.72], [-2.93, 1.87, 23.69], [-9.0, 0.5, 23.69], [-2.59, 0.23, 23.67], [-0.32, 2.14, 23.66], [-1.45, 1.17, 22.08], [-0.67, 3.04, 22.13], [-2.24, 4.49, 22.17], [-0.41, 4.71, 22.17], [-2.54, 2.83, 22.14], [-8.05, 3.82, 20.9], [-3.06, 1.93, 20.63], [-0.07, 0.33, 20.67], [-2.75, 0.19, 20.63], [-0.2, 2.09, 20.56], [-3.71, 3.79, 29.42], [-7.58, 1.83, 29.41], [-4.35, 0.56, 29.41], [-7.21, 0.25, 29.47], [-4.72, 2.13, 29.47], [-5.97, 1.19, 28.11], [-5.27, 3.11, 28.13], [-6.66, 4.47, 28.14], [-4.9, 4.75, 28.1], [-7.03, 2.84, 28.09], [-3.71, 3.79, 26.66], [-7.5, 1.86, 26.64], [-4.43, 0.52, 26.64], [-7.13, 0.23, 26.65], [-4.79, 2.15, 26.64], [-5.97, 1.19, 25.19], [-5.24, 3.11, 25.19], [-6.69, 4.47, 25.19], [-4.88, 4.75, 25.19], [-7.04, 2.83, 25.19], [-3.68, 3.8, 23.73], [-7.54, 1.88, 23.75], [-4.39, 0.52, 23.78], [-7.2, 0.25, 23.79], [-4.73, 2.14, 23.8], [-5.96, 1.22, 22.47], [-5.22, 3.1, 22.39], [-6.73, 4.54, 22.36], [-4.96, 4.75, 22.38], [-7.0, 2.86, 22.34], [-3.91, 3.84, 20.94], [-6.88, 2.03, 20.76], [-4.52, 0.54, 21.07], [-7.13, 0.34, 20.98], [-5.02, 2.13, 20.77]], "relaxed_positions_A": [[-6.01, 5.2, 6.54], [-6.01, 1.73, 6.53], [-4.51, 0.87, 8.11], [-6.01, 1.73, 9.7], [-4.51, 0.86, 10.35], [-6.01, 1.74, 11.91], [-6.01, 0.0, 13.5], [-4.51, 0.87, 13.5], [-6.01, 1.72, 15.14], [-4.52, 0.85, 16.69], [-6.0, 1.71, 17.42], [-4.36, 0.83, 18.91], [-7.51, 2.6, 6.54], [-7.51, 4.34, 6.53], [-6.01, 3.47, 8.11], [-7.51, 4.34, 9.7], [-6.01, 3.47, 10.35], [-7.51, 4.34, 11.91], [-7.51, 2.6, 13.5], [-6.01, 3.47, 13.5], [-7.49, 4.34, 15.11], [-6.01, 3.44, 16.76], [-7.53, 4.32, 17.35], [-6.0, 3.31, 19.05], [-3.0, 5.2, 6.54], [-3.0, 1.73, 6.53], [-1.5, 0.87, 8.11], [-3.01, 1.73, 9.7], [-1.5, 0.86, 10.35], [-3.01, 1.74, 11.91], [-3.01, 0.0, 13.5], [-1.5, 0.87, 13.5], [-3.02, 1.73, 15.08], [-1.5, 0.88, 16.64], [-3.0, 1.73, 17.3], [-1.5, 0.94, 18.87], [-4.51, 2.6, 6.54], [-4.51, 4.34, 6.53], [-3.0, 3.47, 8.11], [-4.51, 4.34, 9.7], [-3.01, 3.47, 10.35], [-4.51, 4.34, 11.91], [-4.51, 2.6, 13.5], [-3.01, 3.47, 13.5], [-4.53, 4.34, 15.1], [-3.02, 3.48, 16.62], [-4.49, 4.33, 17.36], [-2.87, 3.48, 18.77], [-9.02, 5.2, 6.54], [-9.02, 1.73, 6.53], [-7.51, 0.87, 8.11], [-9.02, 1.73, 9.7], [-7.51, 0.86, 10.35], [-9.02, 1.74, 11.91], [0.0, 0.0, 13.5], [-7.51, 0.87, 13.5], [-9.0, 1.73, 15.08], [-7.51, 0.85, 16.7], [-9.02, 1.74, 17.3], [-7.66, 0.81, 18.94], [-1.5, 2.6, 6.54], [-1.5, 4.34, 6.53], [-9.01, 3.47, 8.11], [-1.5, 4.34, 9.7], [-9.02, 3.47, 10.35], [-1.5, 4.34, 11.91], [-1.5, 2.6, 13.5], [0.0, 3.47, 13.5], [-1.5, 4.36, 15.05], [-9.0, 3.48, 16.62], [-1.5, 4.39, 17.23], [-0.13, 3.48, 18.77], [-8.2, 3.58, 29.39], [-3.05, 1.62, 29.38], [-8.84, 0.35, 29.38], [-2.69, 0.04, 29.44], [-0.2, 1.92, 29.44], [-1.44, 0.98, 28.08], [-0.74, 2.9, 28.1], [-2.14, 4.26, 28.11], [-0.37, 4.53, 28.06], [-2.5, 2.63, 28.06], [-8.2, 3.58, 26.62], [-2.98, 1.65, 26.61], [-8.93, 0.31, 26.61], [-2.61, 0.02, 26.61], [-0.27, 1.94, 26.61], [-1.44, 0.98, 25.16], [-0.71, 2.9, 25.16], [-2.17, 4.26, 25.16], [-0.36, 4.54, 25.16], [-2.52, 2.62, 25.16], [-8.25, 3.58, 23.68], [-2.93, 1.66, 23.66], [-8.97, 0.3, 23.66], [-2.59, 0.02, 23.66], [-0.29, 1.93, 23.65], [-1.45, 0.98, 22.06], [-0.66, 2.85, 22.12], [-2.22, 4.29, 22.15], [-0.37, 4.52, 22.14], [-2.52, 2.64, 22.14], [-8.0, 3.59, 20.83], [-2.88, 1.82, 20.58], [-0.12, 0.09, 20.58], [-2.75, 0.02, 20.6], [-0.15, 1.88, 20.57], [-3.69, 3.58, 29.39], [-7.56, 1.62, 29.38], [-4.33, 0.35, 29.38], [-7.2, 0.04, 29.44], [-4.71, 1.92, 29.44], [-5.95, 0.98, 28.08], [-5.25, 2.9, 28.1], [-6.65, 4.26, 28.11], [-4.88, 4.53, 28.06], [-7.01, 2.63, 28.06], [-3.7, 3.58, 26.62], [-7.48, 1.65, 26.61], [-4.42, 0.31, 26.61], [-7.12, 0.02, 26.61], [-4.78, 1.94, 26.61], [-5.95, 0.98, 25.16], [-5.22, 2.9, 25.16], [-6.67, 4.26, 25.16], [-4.87, 4.54, 25.16], [-7.03, 2.62, 25.16], [-3.65, 3.58, 23.71], [-7.53, 1.65, 23.73], [-4.37, 0.31, 23.76], [-7.19, 0.02, 23.75], [-4.71, 1.94, 23.76], [-5.93, 0.99, 22.45], [-5.22, 2.9, 22.38], [-6.69, 4.28, 22.34], [-4.92, 4.53, 22.39], [-7.01, 2.62, 22.35], [-3.9, 3.62, 20.86], [-6.92, 1.8, 20.79], [-4.67, 0.29, 21.01], [-6.77, 0.02, 20.81], [-5.05, 1.96, 20.82]], "largest_force_eV_per_A": 0.065}, "run_times": ["structure search with the learned potential PET-MAD and D3 (142 atoms): 280 s on 16 vCPUs (AMD EPYC).", "r²SCAN+rVV10 relaxation of a slab in our DFT code, 3 runs (70 to 142 atoms): 65 to 1,011 s each on 16 vCPUs (AMD EPYC, Intel Xeon).", "r²SCAN+rVV10 single point of a slab in our DFT code, 3 runs (70 to 142 atoms): 25 to 363 s each on 16 vCPUs (AMD EPYC)."]}